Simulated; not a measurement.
{"pair": "Ti–I", "atomic_numbers": [22, 53], "series": ["Short-range repulsion between Ti and another atom", "Short-range repulsion between I and another atom"], "about": "The energy of two neutral atoms as they're pushed together, over that of the separate atoms in the same method. It sets how an ion scatters and slows in plasma etching, sputtering and implantation. Each value is that of the lowest electronic state found with the nuclei at rest. A real collision can be too fast to stay in that state, and can eject electrons, and in a solid the neighbours change the last few eV.", "method": "All-electron calculations in PySCF, spin-unrestricted, with scalar relativity (spin-free X2C), Gaussian nuclei, density fitting and no spin–orbit coupling. The basis is Dyall's uncontracted all-electron triple-zeta one, to which we added even-tempered diffuse functions, and d and f functions in its gaps. It has no counterpoise correction. Of the functionals, r²SCAN is the main one, and only ωB97M-V has a term for dispersion.", "search": "At each distance r²SCAN searched the spins and the numbers of filled σ, π, δ and φ orbitals, in the like double-zeta basis, with real orbitals and the symmetry C2v. It moved one electron at a time, tried the neighbouring distances' configurations and orbitals, and tried opposite spins on the two atoms. The other methods ranked up to twelve of its configurations within 2 eV of its lowest, in that basis. Its own lowest few and each of theirs were then run in the triple-zeta basis, where each method gives its lowest. They all start from r²SCAN's orbitals, so they can miss a state that it puts higher or lacks, as where Hartree–Fock would part the two spins further, or slide into another of the same symmetry. No solution's stability was tested, so one may be a saddle point, and too high. For each free atom, up to eight within 2 eV were run in every method. A d-block atom was also run from every high-spin filling of its s and d orbitals, and of their hybrids. Under about 100 eV, Hartree–Fock then made a like search of its own for the pair, and gives the lower of its two results. MP2 and CCSD(T) weren't run on that search's states.", "correlated_methods": "CCSD(T) is unrestricted MP2 in the triple-zeta basis, plus the difference between CCSD(T) and MP2 in the double-zeta one, without its highest empty orbitals. For the pair it's the lowest over the configurations that are lowest in r²SCAN, ωB97M-V or MP2. A run with an amplitude over 0.6 has broken down, and isn't counted, for the pair or for an atom. CCSD(T) also needs the same Hartree–Fock determinant in both bases. So under 100 eV it isn't given where a jump in the difference between their MP2 correlation energies suggests otherwise, as at about 0.2% of points. MP2 and CCSD(T) correlate the outer 29 of the 75 electrons, and are given only at distances where a gap still lies between those and the rest. In MP2 tests of four heavy pairs that freeze shallow shells, that raised the repulsion by up to 4% at 20 to 110 eV, and by up to 16% at a few eV.", "formulas": "ZBL, Kr–C and Molière aren't calculations of this pair. They're the general screened Coulomb formulas that simulators of sputtering and implantation use, with the last two on Firsov's screening length, as in SDTrimSP's manual (Mutzke et al., report IPP 2019-02).", "numerical_checks": "A sample of 89 pairs was searched again, about twice as widely. Atoms with open d shells are the hardest to search, and there is one such atom in 39 of those pairs, and two in 14. Of the sample's 1845 distances, the second search was over 0.05 eV lower at 5 (at worst by 0.08 eV, for Mg–La at 2.2 Å, or 4% of its energy of 2.11 eV), and the first at 4 (at worst by 0.12 eV, for Br–Zr at 2 Å, or 7.1% of its energy of -1.67 eV). At 24 test geometries of 12 pairs, a much finer grid, exact integrals on the same density, and dropping fewer nearly dependent functions each moved r²SCAN's repulsion by at most 0.004 eV, and at most 0.7%.", "lab_check": "This sort of pair hasn't been checked against measurements, which we have only for pairs of noble gases. Pairs of noble gases missed our check against 26 curves of 14 pairs, which were fitted to the scattering of fast beams between 1954 and 1974, and mostly come from one review (Leonas, Sov. Phys. Usp. 15, 266 (1973)). At the middles of those curves, from 0.4 to 78 eV, r²SCAN's closest approach is off by a mean 5.4% (the mark was 5%, the signed mean is +3.7% and the worst 13%), CCSD(T)'s by 5.4% and the ZBL formula's by 9.7%. In its changes between pairs, of a mean 0.61 Å, r²SCAN is off by 21% (the mark was a third), with the right sign in 219 of the 222 over 0.1 Å.", "doubts": ["CCSD(T) puts the free Ti atom's configuration that is lowest in r²SCAN 0.9 eV over another. So the two methods' curves end in unlike atoms, and r²SCAN's last few eV are less sure, as are the formulas' errors against them.", "Some of these results are doubtful; see the notes after them."], "free_atoms_in_r²SCAN": {"Ti": {"spin": 4, "highest_filled_level_eV": -2.77, "spin_in_other_methods": {"PBE0": 2, "ωB97M-V": 2, "Hartree–Fock": 2, "MP2": 2, "CCSD(T)": 2}}, "I": {"spin": 1, "highest_filled_level_eV": -7.0}}, "energies_eV": [{"distance_Å": 0.25, "r²SCAN": 11741.7, "LDA": 11712.9, "PBE0": 11736.3, "ωB97M-V": 11742.5, "Hartree–Fock": 11763.0, "ZBL": 11790.4, "Kr–C": 11383.3, "Molière": 11466.0}, {"distance_Å": 0.3, "r²SCAN": 7557.2, "LDA": 7536.4, "PBE0": 7553.4, "ωB97M-V": 7558.4, "Hartree–Fock": 7571.1, "ZBL": 7612.8, "Kr–C": 7379.9, "Molière": 7720.5}, {"distance_Å": 0.35, "r²SCAN": 5105.4, "LDA": 5087.2, "PBE0": 5102.2, "ωB97M-V": 5106.3, "Hartree–Fock": 5117.7, "ZBL": 5133.0, "Kr–C": 4984.2, "Molière": 5438.7}, {"distance_Å": 0.4, "r²SCAN": 3591.5, "LDA": 3575.0, "PBE0": 3588.6, "ωB97M-V": 3592.3, "Hartree–Fock": 3602.9, "MP2": 3597.1, "CCSD(T)": 3598.2, "ZBL": 3580.1, "Kr–C": 3473.5, "Molière": 3954.0}, {"distance_Å": 0.45, "r²SCAN": 2613.3, "LDA": 2599.0, "PBE0": 2611.2, "ωB97M-V": 2614.4, "Hartree–Fock": 2625.0, "MP2": 2618.8, "CCSD(T)": 2620.1, "ZBL": 2565.8, "Kr–C": 2482.6, "Molière": 2940.3}, {"distance_Å": 0.5, "r²SCAN": 1937.7, "LDA": 1925.3, "PBE0": 1935.9, "ωB97M-V": 1938.8, "Hartree–Fock": 1948.8, "MP2": 1942.8, "CCSD(T)": 1944.0, "ZBL": 1880.1, "Kr–C": 1811.9, "Molière": 2223.2}, {"distance_Å": 0.6, "r²SCAN": 1074.2, "LDA": 1064.7, "PBE0": 1073.0, "ωB97M-V": 1075.5, "Hartree–Fock": 1083.6, "MP2": 1077.4, "CCSD(T)": 1078.7, "ZBL": 1063.3, "Kr–C": 1015.2, "Molière": 1316.6}, {"distance_Å": 0.7, "r²SCAN": 633.7, "LDA": 626.1, "PBE0": 633.2, "ωB97M-V": 635.4, "Hartree–Fock": 644.1, "MP2": 636.1, "CCSD(T)": 638.0, "ZBL": 633.7, "Kr–C": 599.3, "Molière": 805.3}, {"distance_Å": 0.8, "r²SCAN": 401.4, "LDA": 395.1, "PBE0": 401.2, "ωB97M-V": 403.0, "Hartree–Fock": 411.5, "MP2": 402.7, "CCSD(T)": 404.9, "ZBL": 392.6, "Kr–C": 367.9, "Molière": 503.6}, {"distance_Å": 0.9, "r²SCAN": 266.8, "LDA": 261.4, "PBE0": 266.6, "ωB97M-V": 268.1, "Hartree–Fock": 276.1, "MP2": 267.3, "CCSD(T)": 269.5, "ZBL": 250.7, "Kr–C": 232.5, "Molière": 320.1}, {"distance_Å": 1.0, "r²SCAN": 180.4, "LDA": 175.4, "PBE0": 180.1, "ωB97M-V": 181.4, "Hartree–Fock": 188.5, "MP2": 180.3, "CCSD(T)": 182.3, "ZBL": 164.1, "Kr–C": 150.2, "Molière": 206.0}, {"distance_Å": 1.1, "r²SCAN": 120.3, "LDA": 116.8, "PBE0": 120.4, "ωB97M-V": 121.7, "Hartree–Fock": 126.5, "MP2": 120.7, "CCSD(T)": 122.1, "ZBL": 109.8, "Kr–C": 98.68, "Molière": 134.0}, {"distance_Å": 1.2, "r²SCAN": 80.18, "LDA": 77.15, "PBE0": 80.28, "ωB97M-V": 81.37, "Hartree–Fock": 85.55, "MP2": 80.32, "CCSD(T)": 81.6, "ZBL": 74.8, "Kr–C": 65.67, "Molière": 87.83}, {"distance_Å": 1.3, "r²SCAN": 54.67, "LDA": 51.54, "PBE0": 54.73, "ωB97M-V": 55.55, "Hartree–Fock": 59.43, "MP2": 54.49, "CCSD(T)": 55.69, "ZBL": 51.85, "Kr–C": 44.15, "Molière": 57.99}, {"distance_Å": 1.4, "r²SCAN": 36.85, "LDA": 34.1, "PBE0": 36.85, "ωB97M-V": 37.7, "Hartree–Fock": 41.91, "MP2": 36.63, "CCSD(T)": 37.67, "ZBL": 36.51, "Kr–C": 29.92, "Molière": 38.52}, {"distance_Å": 1.5, "r²SCAN": 24.61, "LDA": 22.15, "PBE0": 24.63, "ωB97M-V": 25.26, "Hartree–Fock": 29.13, "MP2": 24.46, "CCSD(T)": 25.26, "ZBL": 26.08, "Kr–C": 20.41, "Molière": 25.71}, {"distance_Å": 1.6, "r²SCAN": 15.91, "LDA": 13.45, "PBE0": 15.77, "ωB97M-V": 16.22, "Hartree–Fock": 20.08, "MP2": 15.47, "CCSD(T)": 16.2, "ZBL": 18.87, "Kr–C": 14.0, "Molière": 17.24}, {"distance_Å": 1.8, "r²SCAN": 5.388, "LDA": 3.386, "PBE0": 5.281, "ωB97M-V": 5.606, "Hartree–Fock": 8.748, "MP2": 5.501, "CCSD(T)": 5.726, "ZBL": 10.24, "Kr–C": 6.672, "Molière": 7.842}, {"distance_Å": 2.0, "r²SCAN": 0.191, "LDA": -1.234, "PBE0": 0.281, "ωB97M-V": 0.549, "Hartree–Fock": 2.697, "MP2": 0.395, "CCSD(T)": 0.658, "ZBL": 5.775, "Kr–C": 3.224, "Molière": 3.611}, {"distance_Å": 2.2, "r²SCAN": -2.273, "LDA": -3.237, "PBE0": -2.195, "ωB97M-V": -1.704, "Hartree–Fock": -0.414, "MP2": -1.832, "CCSD(T)": -1.619, "ZBL": 3.362, "Kr–C": 1.574, "Molière": 1.679}, {"distance_Å": 2.4, "r²SCAN": -3.285, "LDA": -4.042, "PBE0": -3.225, "ωB97M-V": -2.748, "Hartree–Fock": -1.945, "MP2": -2.876, "CCSD(T)": -2.642, "ZBL": 2.006, "Kr–C": 0.775, "Molière": 0.788}], "closest_approach": {"about": "The turning point of a head-on collision with that energy in the centre-of-mass frame, by interpolating each method's energies.", "values": [{"energy_eV": 1, "distance_Å": {"r²SCAN": 1.957, "LDA": 1.884, "PBE0": 1.961, "ωB97M-V": 1.974, "Hartree–Fock": 2.092, "MP2": 1.965, "CCSD(T)": 1.98, "ZBL": 2.681, "Kr–C": 2.328, "Molière": 2.337}, "formulas'_errors_in_%_of_r²SCAN's_distance": {"ZBL": 37.0, "Kr–C": 19.0, "Molière": 19.4}, "of_the_methods_but_Hartree–Fock": {"spread_in_%_of_r²SCAN's_distance": 4.9, "against_ZBL": "all stop the atoms closer together"}}, {"energy_eV": 3, "distance_Å": {"r²SCAN": 1.875, "LDA": 1.812, "PBE0": 1.874, "ωB97M-V": 1.884, "Hartree–Fock": 1.986, "MP2": 1.88, "CCSD(T)": 1.888, "ZBL": 2.243, "Kr–C": 2.02, "Molière": 2.048}, "formulas'_errors_in_%_of_r²SCAN's_distance": {"ZBL": 19.7, "Kr–C": 7.8, "Molière": 9.3}, "of_the_methods_but_Hartree–Fock": {"spread_in_%_of_r²SCAN's_distance": 4.1, "against_ZBL": "all stop the atoms closer together"}}, {"energy_eV": 10, "distance_Å": {"r²SCAN": 1.695, "LDA": 1.653, "PBE0": 1.691, "ωB97M-V": 1.699, "Hartree–Fock": 1.771, "MP2": 1.692, "CCSD(T)": 1.7, "ZBL": 1.808, "Kr–C": 1.69, "Molière": 1.738}, "formulas'_errors_in_%_of_r²SCAN's_distance": {"ZBL": 6.7, "Kr–C": -0.3, "Molière": 2.6}, "of_the_methods_but_Hartree–Fock": {"spread_in_%_of_r²SCAN's_distance": 2.8, "against_ZBL": "all stop the atoms closer together"}}, {"energy_eV": 30, "distance_Å": {"r²SCAN": 1.452, "LDA": 1.431, "PBE0": 1.452, "ωB97M-V": 1.458, "Hartree–Fock": 1.492, "MP2": 1.45, "CCSD(T)": 1.458, "ZBL": 1.458, "Kr–C": 1.399, "Molière": 1.462}, "formulas'_errors_in_%_of_r²SCAN's_distance": {"ZBL": 0.4, "Kr–C": -3.6, "Molière": 0.7}, "of_the_methods_but_Hartree–Fock": {"spread_in_%_of_r²SCAN's_distance": 1.9, "against_ZBL": "they disagree on the sign"}}, {"energy_eV": 100, "distance_Å": {"r²SCAN": 1.145, "LDA": 1.137, "PBE0": 1.146, "ωB97M-V": 1.148, "Hartree–Fock": 1.159, "MP2": 1.146, "CCSD(T)": 1.149, "ZBL": 1.124, "Kr–C": 1.097, "Molière": 1.169}, "formulas'_errors_in_%_of_r²SCAN's_distance": {"ZBL": -1.9, "Kr–C": -4.2, "Molière": 2.1}, "of_the_methods_but_Hartree–Fock": {"spread_in_%_of_r²SCAN's_distance": 1.0, "against_ZBL": "all stop the atoms farther apart"}}, {"energy_eV": 300, "distance_Å": {"r²SCAN": 0.871, "LDA": 0.866, "PBE0": 0.87, "ωB97M-V": 0.872, "Hartree–Fock": 0.879, "MP2": 0.871, "CCSD(T)": 0.873, "ZBL": 0.859, "Kr–C": 0.844, "Molière": 0.915}, "formulas'_errors_in_%_of_r²SCAN's_distance": {"ZBL": -1.3, "Kr–C": -3.1, "Molière": 5.0}, "of_the_methods_but_Hartree–Fock": {"spread_in_%_of_r²SCAN's_distance": 0.8, "against_ZBL": "all stop the atoms farther apart"}}, {"energy_eV": 1000, "distance_Å": {"r²SCAN": 0.613, "LDA": 0.611, "PBE0": 0.613, "ωB97M-V": 0.613, "Hartree–Fock": 0.615, "MP2": 0.613, "CCSD(T)": 0.614, "ZBL": 0.611, "Kr–C": 0.603, "Molière": 0.655}, "formulas'_errors_in_%_of_r²SCAN's_distance": {"ZBL": -0.2, "Kr–C": -1.7, "Molière": 6.9}, "of_the_methods_but_Hartree–Fock": {"spread_in_%_of_r²SCAN's_distance": 0.4, "against_ZBL": "they disagree on the sign"}}, {"energy_eV": 3000, "distance_Å": {"r²SCAN": 0.4278, "LDA": 0.427, "PBE0": 0.4277, "ωB97M-V": 0.4279, "Hartree–Fock": 0.4284, "MP2": 0.4282, "CCSD(T)": 0.4283, "ZBL": 0.4261, "Kr–C": 0.4214, "Molière": 0.4465}, "formulas'_errors_in_%_of_r²SCAN's_distance": {"ZBL": -0.4, "Kr–C": -1.5, "Molière": 4.4}, "of_the_methods_but_Hartree–Fock": {"spread_in_%_of_r²SCAN's_distance": 0.3, "against_ZBL": "all stop the atoms farther apart"}}]}, "momentum_transfer_cross_section": {"about": "The classical scattering integral of 1 − cos θ over the impact area, at that energy in the centre-of-mass frame, by our own quadrature. A calculated curve counts only where it's positive, so the pair's attraction is left out. The nuclear stopping is the energy that the moving atom loses to one at rest, integrated over the impact area, and so is that area times half its loss in a head-on collision. It's for the elements' mean masses, and leaves out electronic stopping.", "values": [{"energy_eV": 100, "area_Å²": {"r²SCAN": 4.85, "LDA": 4.76, "PBE0": 4.85, "ωB97M-V": 4.88, "Hartree–Fock": 5.01, "MP2": 4.84, "CCSD(T)": 4.88, "ZBL": 4.64, "Kr–C": 4.4, "Molière": 4.92}, "formulas'_errors_in_%_of_r²SCAN's_area": {"ZBL": -4.2, "Kr–C": -9.3, "Molière": 1.5}, "nuclear_stopping": {"Ti on I": {"energy_in_the_laboratory_eV": 138, "eV_Å²": {"r²SCAN": 266.0, "ZBL": 254.0}}, "I on Ti": {"energy_in_the_laboratory_eV": 365, "eV_Å²": {"r²SCAN": 704.0, "ZBL": 674.0}}}}, {"energy_eV": 300, "area_Å²": {"r²SCAN": 2.93, "LDA": 2.9, "PBE0": 2.93, "ωB97M-V": 2.94, "Hartree–Fock": 2.99, "MP2": 2.93, "CCSD(T)": 2.95, "ZBL": 2.79, "Kr–C": 2.68, "Molière": 3.12}, "formulas'_errors_in_%_of_r²SCAN's_area": {"ZBL": -4.9, "Kr–C": -8.4, "Molière": 6.3}, "nuclear_stopping": {"Ti on I": {"energy_in_the_laboratory_eV": 413, "eV_Å²": {"r²SCAN": 482.0, "ZBL": 458.0}}, "I on Ti": {"energy_in_the_laboratory_eV": 1095, "eV_Å²": {"r²SCAN": 1280.0, "ZBL": 1210.0}}}}, {"energy_eV": 1000, "area_Å²": {"r²SCAN": 1.48, "LDA": 1.47, "PBE0": 1.48, "ωB97M-V": 1.49, "Hartree–Fock": 1.5, "MP2": 1.49, "CCSD(T)": 1.49, "ZBL": 1.47, "Kr–C": 1.43, "Molière": 1.69}, "formulas'_errors_in_%_of_r²SCAN's_area": {"ZBL": -1.0, "Kr–C": -3.9, "Molière": 14.1}, "nuclear_stopping": {"Ti on I": {"energy_in_the_laboratory_eV": 1377, "eV_Å²": {"r²SCAN": 812.0, "ZBL": 804.0}}, "I on Ti": {"energy_in_the_laboratory_eV": 3651, "eV_Å²": {"r²SCAN": 2150.0, "ZBL": 2130.0}}}}, {"energy_eV": 3000, "area_Å²": {"r²SCAN": 0.756, "LDA": 0.753, "PBE0": 0.756, "ωB97M-V": 0.757, "Hartree–Fock": 0.759, "MP2": 0.758, "CCSD(T)": 0.758, "ZBL": 0.746, "Kr–C": 0.728, "Molière": 0.844}, "formulas'_errors_in_%_of_r²SCAN's_area": {"ZBL": -1.4, "Kr–C": -3.7, "Molière": 11.6}, "nuclear_stopping": {"Ti on I": {"energy_in_the_laboratory_eV": 4132, "eV_Å²": {"r²SCAN": 1240.0, "ZBL": 1230.0}}, "I on Ti": {"energy_in_the_laboratory_eV": 10954, "eV_Å²": {"r²SCAN": 3290.0, "ZBL": 3250.0}}}}]}, "electronic_states": {"about": "In r²SCAN. The screening is the energy as a share of the bare nuclei's repulsion. The spin is the excess of electrons with one spin over those with the other, or 2S. Where S² is well over S(S + 1), the determinant mixes several spin states, and its spin needn't be the true ground state's. Other methods' spins are given where their lowest configuration's differs. A dipole is positive if the second atom's end is. The next configuration's energy is over the lowest's, and is given only where one that was run lies within 1 eV. It has to differ in its numbers of σ, π, δ or φ electrons, or of doubly filled orbitals.", "values": [{"distance_Å": 0.25, "screening": 0.175, "electrons": "30 σ, 29 π, 12 δ, 4 φ", "highest_filled_level_eV": -3.39, "dipole_D": 1.05, "spin_in_other_methods": {"Hartree–Fock": 3}, "next_configuration_eV": 0.55, "starts_tried": 21}, {"distance_Å": 0.3, "screening": 0.135, "electrons": "29 σ, 32 π, 12 δ, 2 φ", "S²": 1.76, "highest_filled_level_eV": -5.55, "dipole_D": 0.87, "next_configuration_eV": 0.87, "starts_tried": 17}, {"distance_Å": 0.35, "screening": 0.106, "electrons": "30 σ, 32 π, 12 δ, 1 φ", "S²": 0.97, "highest_filled_level_eV": -5.19, "dipole_D": 1.49, "next_configuration_eV": 0.82, "starts_tried": 12}, {"distance_Å": 0.4, "screening": 0.0856, "electrons": "31 σ, 32 π, 12 δ", "S²": 0.75, "highest_filled_level_eV": -5.15, "dipole_D": -1.18, "next_configuration_eV": 0.1, "starts_tried": 14}, {"distance_Å": 0.45, "screening": 0.07, "electrons": "31 σ, 32 π, 12 δ", "S²": 0.76, "highest_filled_level_eV": -5.44, "dipole_D": -2.21, "starts_tried": 10}, {"distance_Å": 0.5, "screening": 0.0577, "electrons": "31 σ, 32 π, 12 δ", "S²": 0.76, "highest_filled_level_eV": -4.64, "dipole_D": -1.41, "starts_tried": 8}, {"distance_Å": 0.6, "screening": 0.0384, "electrons": "31 σ, 32 π, 12 δ", "S²": 0.76, "highest_filled_level_eV": -3.77, "dipole_D": -1.05, "next_configuration_eV": 0.52, "starts_tried": 13}, {"distance_Å": 0.7, "screening": 0.0264, "electrons": "30 σ, 33 π, 12 δ", "S²": 0.75, "highest_filled_level_eV": -2.44, "dipole_D": -3.42, "next_configuration_eV": 0.45, "starts_tried": 14}, {"distance_Å": 0.8, "screening": 0.0191, "electrons": "30 σ, 33 π, 12 δ", "S²": 0.75, "highest_filled_level_eV": -3.17, "dipole_D": -2.67, "starts_tried": 13}, {"distance_Å": 0.9, "screening": 0.0143, "electrons": "30 σ, 33 π, 12 δ", "S²": 0.76, "highest_filled_level_eV": -3.71, "dipole_D": -2.32, "starts_tried": 15}, {"screening": 0.0107, "electrons": "30 σ, 34 π, 11 δ", "spin": 3, "S²": 3.76, "highest_filled_level_eV": -4.14, "dipole_D": -0.88, "next_configuration_eV": 0.01, "starts_tried": 21}, {"distance_Å": 1.1, "screening": 0.00788, "electrons": "31 σ, 34 π, 10 δ", "spin": 5, "S²": 8.77, "highest_filled_level_eV": -4.72, "dipole_D": 0.22, "next_configuration_eV": 0.7, "starts_tried": 20}, {"distance_Å": 1.2, "screening": 0.00573, "electrons": "31 σ, 34 π, 10 δ", "spin": 5, "S²": 8.77, "highest_filled_level_eV": -4.11, "dipole_D": 0.42, "next_configuration_eV": 0.64, "starts_tried": 21}, {"distance_Å": 1.3, "screening": 0.00423, "electrons": "31 σ, 34 π, 10 δ", "spin": 5, "S²": 8.76, "highest_filled_level_eV": -3.82, "dipole_D": 0.53, "spin_in_other_methods": {"LDA": 3, "PBE0": 3, "ωB97M-V": 3, "MP2": 3, "CCSD(T)": 3}, "next_configuration_eV": 0.05, "starts_tried": 26}, {"distance_Å": 1.4, "screening": 0.00307, "electrons": "33 σ, 32 π, 10 δ", "spin": 3, "S²": 3.77, "highest_filled_level_eV": -3.85, "dipole_D": -0.95, "next_configuration_eV": 0.49, "starts_tried": 16}, {"distance_Å": 1.5, "screening": 0.0022, "electrons": "33 σ, 32 π, 10 δ", "spin": 3, "S²": 3.78, "highest_filled_level_eV": -3.28, "dipole_D": -1.98, "next_configuration_eV": 0.28, "starts_tried": 22}, {"distance_Å": 1.6, "screening": 0.00152, "electrons": "34 σ, 32 π, 9 δ", "S²": 0.76, "highest_filled_level_eV": -3.48, "dipole_D": -1.98, "spin_in_other_methods": {"Hartree–Fock": 3}, "next_configuration_eV": 0.04, "starts_tried": 21}, {"distance_Å": 1.8, "screening": 0.000578, "electrons": "34 σ, 32 π, 9 δ", "S²": 0.78, "highest_filled_level_eV": -3.51, "dipole_D": -1.64, "spin_in_other_methods": {"MP2": 3}, "next_configuration_eV": 0.06, "starts_tried": 21}, {"distance_Å": 2.0, "screening": 2.28e-05, "electrons": "33 σ, 33 π, 9 δ", "spin": 3, "S²": 3.77, "highest_filled_level_eV": -3.27, "dipole_D": -2.35, "next_configuration_eV": 0.18, "starts_tried": 20}, {"distance_Å": 2.2, "screening": -0.000298, "electrons": "33 σ, 33 π, 9 δ", "spin": 3, "S²": 3.77, "highest_filled_level_eV": -3.56, "dipole_D": -2.78, "next_configuration_eV": 0.26, "starts_tried": 19}, {"distance_Å": 2.4, "screening": -0.00047, "electrons": "33 σ, 33 π, 9 δ", "spin": 3, "S²": 3.77, "highest_filled_level_eV": -3.9, "dipole_D": -3.44, "next_configuration_eV": 0.32, "starts_tried": 19}]}, "convergence_with_the_basis": [{"distance_Å": 0.45, "r²SCAN_eV": {"double_zeta": 2653.8, "triple_zeta": 2613.3, "quadruple_zeta": 2606.6}, "triple_over_quadruple_in_%": 0.3}, {"distance_Å": 0.9, "r²SCAN_eV": {"double_zeta": 273.2, "triple_zeta": 266.8, "quadruple_zeta": 265.9}, "triple_over_quadruple_in_%": 0.4}, {"distance_Å": 1.5, "r²SCAN_eV": {"double_zeta": 24.84, "triple_zeta": 24.61, "quadruple_zeta": 24.56}, "triple_over_quadruple_in_%": 0.2}, {"distance_Å": 1.8, "r²SCAN_eV": {"double_zeta": 5.402, "triple_zeta": 5.388, "quadruple_zeta": 5.377}, "triple_over_quadruple_in_%": 0.2}], "against_VASP": {"about": "How close VASP's PAW files can come. These are other runs than those above: r²SCAN without spin and with Fermi smearing of 0.3 eV, for the pair and its atoms, so that both codes treat spin and occupations alike. The values are free energies. VASP had its PBE-made files, a cubic box of 11 Å and the stated cutoff. Its error is against PySCF with all electrons, and includes those of its frozen cores, its overlapping spheres, its cutoff and its box, and that of PySCF's basis. The box's reached 3.5% in tests with Cs, at 3 eV. VASP's error is given as a percentage only where the all-electron repulsion is over 3 eV. A null is a run that didn't converge or finish, as VASP's may not where its spheres overlap far.", "values": [{"distance_Å": 0.9, "all_electrons_eV": 266.0, "VASP_eV": {"Ti and I at 400 eV": 50.18, "Ti_pv and I at 400 eV": 72.04, "Ti_sv_GW and I_sv_GW at 900 eV": 296.7}, "error_in_%": {"Ti and I at 400 eV": -81.1, "Ti_pv and I at 400 eV": -72.9, "Ti_sv_GW and I_sv_GW at 900 eV": 11.6}}, {"distance_Å": 1.0, "all_electrons_eV": 179.5, "VASP_eV": {"Ti and I at 400 eV": 42.43, "Ti_pv and I at 400 eV": 51.77, "Ti_sv_GW and I_sv_GW at 900 eV": 187.5}, "error_in_%": {"Ti and I at 400 eV": -76.4, "Ti_pv and I at 400 eV": -71.2, "Ti_sv_GW and I_sv_GW at 900 eV": 4.5}}, {"distance_Å": 1.1, "all_electrons_eV": 120.6, "VASP_eV": {"Ti and I at 400 eV": 37.67, "Ti_pv and I at 400 eV": 41.41, "Ti_sv_GW and I_sv_GW at 900 eV": 121.8}, "error_in_%": {"Ti and I at 400 eV": -68.8, "Ti_pv and I at 400 eV": -65.7, "Ti_sv_GW and I_sv_GW at 900 eV": 1.0}}, {"distance_Å": 1.2, "all_electrons_eV": 80.51, "VASP_eV": {"Ti and I at 400 eV": 34.23, "Ti_pv and I at 400 eV": 35.64, "Ti_sv_GW and I_sv_GW at 900 eV": 81.21}, "error_in_%": {"Ti and I at 400 eV": -57.5, "Ti_pv and I at 400 eV": -55.7, "Ti_sv_GW and I_sv_GW at 900 eV": 0.9}}, {"distance_Å": 1.3, "all_electrons_eV": 54.53, "VASP_eV": {"Ti and I at 400 eV": 30.68, "Ti_pv and I at 400 eV": 31.07, "Ti_sv_GW and I_sv_GW at 900 eV": 55.07}, "error_in_%": {"Ti and I at 400 eV": -43.7, "Ti_pv and I at 400 eV": -43.0, "Ti_sv_GW and I_sv_GW at 900 eV": 1.0}}, {"distance_Å": 1.4, "all_electrons_eV": 36.95, "VASP_eV": {"Ti and I at 400 eV": 25.49, "Ti_pv and I at 400 eV": 25.48, "Ti_sv_GW and I_sv_GW at 900 eV": 37.07}, "error_in_%": {"Ti and I at 400 eV": -31.0, "Ti_pv and I at 400 eV": -31.0, "Ti_sv_GW and I_sv_GW at 900 eV": 0.3}}, {"distance_Å": 1.5, "all_electrons_eV": 24.21, "VASP_eV": {"Ti and I at 400 eV": 19.35, "Ti_pv and I at 400 eV": 19.32, "Ti_sv_GW and I_sv_GW at 900 eV": 24.18}, "error_in_%": {"Ti and I at 400 eV": -20.1, "Ti_pv and I at 400 eV": -20.2, "Ti_sv_GW and I_sv_GW at 900 eV": -0.1}}, {"distance_Å": 1.6, "all_electrons_eV": 15.26, "VASP_eV": {"Ti and I at 400 eV": 13.55, "Ti_pv and I at 400 eV": 13.51, "Ti_sv_GW and I_sv_GW at 900 eV": 15.2}, "error_in_%": {"Ti and I at 400 eV": -11.2, "Ti_pv and I at 400 eV": -11.5, "Ti_sv_GW and I_sv_GW at 900 eV": -0.4}}, {"distance_Å": 1.8, "all_electrons_eV": 4.756, "VASP_eV": {"Ti and I at 400 eV": 4.769, "Ti_pv and I at 400 eV": 4.657, "Ti_sv_GW and I_sv_GW at 900 eV": 4.709}, "error_in_%": {"Ti and I at 400 eV": 0.3, "Ti_pv and I at 400 eV": -2.1, "Ti_sv_GW and I_sv_GW at 900 eV": -1.0}}, {"distance_Å": 2.0, "all_electrons_eV": -0.207, "VASP_eV": {"Ti and I at 400 eV": -0.141, "Ti_pv and I at 400 eV": -0.197, "Ti_sv_GW and I_sv_GW at 900 eV": -0.234}}, {"distance_Å": 2.2, "all_electrons_eV": -2.401, "VASP_eV": {"Ti and I at 400 eV": -2.41, "Ti_pv and I at 400 eV": -2.389, "Ti_sv_GW and I_sv_GW at 900 eV": -2.414}}]}, "notes_on_the_results": {"doubts": ["At 1.8, 2 Å a coupled-cluster amplitude is over 0.25, so one determinant describes the pair poorly, and MP2 and CCSD(T) are less sure there."]}, "run_times": ["a free atom's levels in PySCF, in r²SCAN and then Hartree–Fock, to choose its frozen core, 2 runs (1 atoms): 5 to 10 s each on 16 vCPUs (AMD EPYC).", "all-electron runs of a free atom in PySCF: a search of its configurations in r²SCAN, and then LDA, PBE0, ωB97M-V, Hartree–Fock, MP2 and CCSD(T), 2 runs (1 atoms): 57 to 135 s each on 16 vCPUs (AMD EPYC).", "all-electron runs of the pair at each distance in PySCF: a search of its configurations in r²SCAN, and then LDA, PBE0, ωB97M-V, Hartree–Fock, MP2 and CCSD(T) (2 atoms): 4,804 s on 32 vCPUs (Intel Xeon).", "a search of the pair's configurations, in all-electron Hartree–Fock in PySCF (2 atoms): 3,880 s on 16 vCPUs (AMD EPYC).", "all-electron runs of a free atom in PySCF, from each high-spin filling of its s and d orbitals: r²SCAN, LDA, PBE0, ωB97M-V, Hartree–Fock, MP2 and CCSD(T) (1 atoms): 83 s on 16 vCPUs (Intel Xeon).", "all-electron r²SCAN single points without spin in PySCF, of the pair and its atoms (2 atoms): 142 s on 16 vCPUs (AMD EPYC)."]}